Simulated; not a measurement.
{"formula": "TlNiO3", "space_group": "P2_1/c", "property": "Bader charges", "method": {"name": "r²SCAN+U (U = 2.4 eV on Ni), with Bader's analysis of the density", "program": "our DFT code", "known_error": "In our tests on over 100 crystals, our DFT code's and VASP's mean charges of an element differed by 0.01 e in the median, and by about 0.3 e at most, in perchlorates, where our DFT code's match a calculation with all the electrons."}, "notes": ["Sites are numbered by element in the order of the structure's list, and are given only where an element's atoms differ by 0.05 e or more.", "A Bader charge is not an oxidation state: in a salt it's usually smaller, and in an alloy it also counts how the atoms share the space.", "Our own script averages the atoms' charges, and gives any maximum of the density on a bond between two like atoms of a non-metal or metalloid to those atoms.", "The values leave out spin–orbit coupling.", "The remaining notes are on the crystal's structure and ground state.", "In our tests on oxides of divalent Mn or Ni, the gap in r²SCAN with a U was mostly too narrow, by up to 1.8 eV.", "r²SCAN+U can choose the wrong magnetic order, or give one to a crystal that really has none."], "values": {"mean_charges_e": {"Tl": 1.65, "Ni": 1.46, "O": -1.04}, "charges_of_unlike_sites_e": {"Ni1": 1.39, "Ni2": 1.53}, "mean_basin_volumes_Å3": {"Tl": 14.4, "Ni": 7.5, "O": 10.6}}, "structure": {"cell": {"a": 5.262, "b": 5.383, "c": 9.226, "beta": 124.81}, "sites": [["Tl", "4e", 0.2328, 0.0498, 0.7485], ["Ni", "2a", 0, 0, 0], ["Ni", "2d", 0.5, 0, 0.5], ["O", "4e", 0.1572, 0.1969, 0.4464], ["O", "4e", 0.2487, 0.7128, 0.4403], ["O", "4e", 0.3647, 0.0454, 0.2603]], "relaxed_in": "r²SCAN+U (U = 2.4 eV on Ni)", "starting_structure": "a measured one from the Crystallography Open Database"}, "ground_state": {"method": "r²SCAN+U", "program": "our DFT code", "energy_above_hull_meV_per_atom": 49, "magnetic_order": "ferromagnetic"}, "notes_on_the_results": {"notes": ["The remaining notes are on the crystal's structure and ground state.", "The gap depends on the magnetic order: on the k-points of the final runs in r²SCAN+U, an order with opposed spins at +18.0 meV per Ni has a gap about 0.6 eV wider than the given order's."]}, "run_times": {"this_property": ["Our DFT code, r²SCAN+U single point with Bader charges (20 atoms, 192 k-points, spin-polarised): 59 s on 16 vCPUs (AMD EPYC)."]}}